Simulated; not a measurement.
{"formula": "LaAg3Ga", "space_group": "Cm", "property": "electric field gradients and quadrupole couplings", "method": {"name": "r²SCAN", "program": "dft", "known_error": "In our tests on 74 crystals, 83 quadrupole couplings of various elements lay typically 10% from the measured ones, and within 25% four times in five, though small ones can be far off."}, "notes": ["The gradients are for atoms at rest. Vzz is the tensor's principal value of largest size. A coupling is the size of eQVzz/h, for the isotope's tabulated quadrupole moment Q (Stone, IAEA, INDC(NDS)-0833, 2021). A site's number counts its element's sites in the structure's order."], "caution": "Some of these results are doubtful; see the notes after them.", "structure": {"cell": {"a": 7.443, "b": 6.546, "c": 5.327, "beta": 123.72}, "sites": [["La", "2a", 0, 0, 0], ["Ag", "2a", 0.331, 0, 0.7781], ["Ag", "4b", 0.4975, 0.21, 0.481], ["Ga", "2a", 0.7007, 0, 0.2667]], "relaxed_in": "r²SCAN", "starting_structure": "a calculated one from the Alexandria database"}, "values": {"sites": {"La": {"Vzz_1e21_V_per_m2": -3.76, "asymmetry": 0.58, "isotope": "139La", "quadrupole_coupling_size_MHz": 18.7, "highest_NQR_line_MHz": 3.87}, "Ag1": {"Vzz_1e21_V_per_m2": -5.02, "asymmetry": 0.22}, "Ag2": {"Vzz_1e21_V_per_m2": 7.09, "asymmetry": 0.98}, "Ga": {"Vzz_1e21_V_per_m2": 2.57, "asymmetry": 0.14, "Vzz_axis": "at 51° to its shortest bond (to Ag)", "isotope": "69Ga", "quadrupole_coupling_size_MHz": 10.6, "highest_NQR_line_MHz": 5.33}}}, "ground_state": {"method": "r²SCAN", "program": "dft", "energy_above_hull_meV_per_atom": 78, "magnetic_order": "none"}, "notes_on_the_results": {"notes": ["By Löwdin's projections, Ga's p orbital along the axis of Vzz holds 0.89 electrons, and the two across it 0.94 each on average. These counts move charge from anions to cations, so they compare only between sites with like neighbours, and to about 0.03 electron. In our tests an imbalance of under 0.2 electron followed the gradient poorly.", "At La, Ag1 and Ag2, a coarser mesh of k-points may change the gradient by up to a quarter, or by 0.04 × 10²¹ V/m² where it is small.", "Where the asymmetry is near 1, Vzz's sign and axis say little."]}, "run_times": {"this_property": ["r²SCAN single point with electric field gradients, 2 runs (5 atoms): 25 s (1,764 k-points) and 36 s (3,564 k-points) on 16 vCPUs (AMD EPYC).", "r²SCAN single point (5 atoms, 800 k-points): 67 s on 4 vCPUs (AMD EPYC).", "Together these used 21 vCPU-minutes."]}}